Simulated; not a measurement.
{"formula": "Ba6BiB3S12", "space_group": "P2_1/c", "property": "the band gap in LAK, TASK, mTASK or HLE17, semilocal stand-ins for a hybrid", "method": {"name": "a meta-GGA made for gaps, starting from the crystal as relaxed in r²SCAN+rVV10", "program": "VASP 6.6.1", "settings": {"functional": "HLE17"}, "run_in": "HLE17", "in_general": "Each meta-GGA is self-consistent on the ground state's structure and magnetic order, without spin–orbit coupling. Against measured gaps, our mean signed errors for s–p semiconductors and for insulators over 4.5 eV were: TASK +0.1 and −0.5 eV, mTASK +0.4 and +0.5, LAK −0.2 and −2.4, HLE17 −0.3 and −1.7, and r²SCAN −0.6 and −2.5. All were low for oxides with empty d shells, and TASK averaged −0.7 in oxides and fluorides. VASP gives the levels, and our own scripts find the band edges. Any check in GPAW calls Libxc through a wrapper of our own for LAK and HLE17, and makes some of its PAW files afresh.", "caveats": ["HLE17's authors scaled its exchange and correlation empirically, partly to match semiconductors' measured band gaps, and this crystal may have been among those used."]}, "values": {"band_gap_in_HLE17_in_eV": 3.16, "excess_of_the_least_direct_gap_over_the_band_gap_in_HLE17_in_eV": 0}, "structure": {"cell": {"a": 12.902, "b": 21.126, "c": 8.367, "beta": 101.57}, "sites": [["Ba", "4e", 0.0115, 0.158, 0.3689], ["Ba", "4e", 0.109, 0.6324, 0.6601], ["Ba", "4e", 0.2638, 0.0822, 0.0638], ["Ba", "4e", 0.2694, 0.0125, 0.5518], ["Ba", "4e", 0.3678, 0.638, 0.4065], ["Ba", "4e", 0.4849, 0.6665, 0.9723], ["Bi", "4e", 0.2604, 0.2451, 0.7392], ["B", "4e", 0.0573, 0.0061, 0.7694], ["B", "4e", 0.2365, 0.7203, 0.0293], ["B", "4e", 0.4711, 0.5316, 0.7339], ["S", "4e", 0.0783, 0.0185, 0.2401], ["S", "4e", 0.0931, 0.0853, 0.7101], ["S", "4e", 0.1104, 0.205, 0.0253], ["S", "4e", 0.1335, 0.7379, 0.3938], ["S", "4e", 0.1653, 0.5477, 0.3485], ["S", "4e", 0.2296, 0.6346, 0.0339], ["S", "4e", 0.2631, 0.1533, 0.4225], ["S", "4e", 0.3365, 0.5571, 0.732], ["S", "4e", 0.3462, 0.7401, 0.6617], ["S", "4e", 0.4093, 0.2061, 0.1149], ["S", "4e", 0.4342, 0.0886, 0.8154], ["S", "4e", 0.4943, 0.5493, 0.206]], "relaxed_in": "r²SCAN+rVV10", "starting_structure": "a measured one from the Crystallography Open Database"}, "notes_on_the_results": {"notes": ["Band gap in HLE17, by VASP, on the structure that r²SCAN+rVV10 gave: 3.16 eV, direct, at a point near k = (0.06, 0, −0.1). Here k is in the reciprocal axes of the conventional cell.", "Band gap in r²SCAN+rVV10 itself, by our DFT code in the ground state: 2.86 eV, direct, at a point near k = (0.04, 0, −0.12)."]}, "run_times": {"this_calculation": ["VASP, HLE17 ground state and band-edge search (88 atoms, 6 k-points): 4.5 h on 60 vCPUs (AMD EPYC)."]}}